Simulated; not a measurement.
{"formula": "Ni2Pt2SnSi", "space_group": "P4mm", "property": "relaxed structure and formation energy", "method": {"name": "r²SCAN", "program": "our DFT code", "known_error": "On alloys and other crystals with few anions or none in our tests, it missed measured formation enthalpies by 0.05 eV per atom and volumes by 1.5% on average. Its competing phases and elements may have used any of our builds. Put on one zero, their energies agreed within 0.13 meV per atom in nine of ten, but about one magnetic run in fifty ended in another state."}, "notes": ["A learned potential took the relaxation's first steps, and DFT finished it. No distortion of lower symmetry was looked for, except any that an order of spins or orbitals brings, so the crystal may be unstable against one.", "The values with spin–orbit coupling rest on a further run, with no atom moved. All the others leave it out. In our tests on six compounds, our DFT code and VASP differed by 0.01 eV per atom on average in the coupling's effect on the formation energy.", "The hull is built from a list of measured and predicted phases of these elements, in the same method. Most of those were relaxed by a learned potential and then loosely by DFT, which in a few left the potential's cell as it was.", "In our tests the cohesive energies of 22 transition metals missed by 0.4 eV per atom on average, and a compound carries its elements' errors in proportion.", "The states at the Fermi level are averaged over about 0.1 eV.", "A label such as Pt1 counts that element's sites, in the structure's order.", "Our list of phases has no other structure of this formula, so none was compared.", "r²SCAN puts grey tin, the reference for Sn, about 0.1 eV per atom too far below white tin, the metal (against the real difference in Mehl et al., arXiv:2010.07168). So a metal's formation energy can be about 0.1 eV too high for each Sn atom, as our fit to measured intermetallics also finds, with a wide scatter. That changes its energy above the hull only where elemental Sn is a competing phase."], "values": {"formation_energy_eV_per_atom": -0.424, "energy_above_hull_meV_per_atom": 118, "cohesive_energy_eV_per_atom": 5.19, "band_gap_eV": 0.0, "states_at_fermi_level_per_eV_per_atom": 0.24, "unenhanced_sommerfeld_coefficient_mJ_per_K2_per_mol_of_atoms": 0.56, "density_g_per_cm3": 12.62, "volume_Å3_per_atom": 14.35, "magnetic_order": "none", "formation_energy_with_spin_orbit_eV_per_atom": -0.398, "band_gap_with_spin_orbit_eV": 0.0, "states_at_fermi_level_with_spin_orbit_per_eV_per_atom": 0.23, "dimensions_of_bonding": 3, "is_polar": true, "nearest_neighbours_Å": {"Ni–Si": 2.29, "Pt–Si": 2.32, "Ni–Sn": 2.57}, "neighbours": {"Ni": "2 Si at 2.29 Å (106° apart), 2 Sn at 2.57 Å, 4 Ni at 2.58 Å and 2 Pt at 2.71 Å", "Pt1": "4 Si at 2.65 Å, 1 Sn at 2.67 Å, 4 Ni at 2.71 Å and 4 Pt at 3.09 Å", "Pt2": "1 Si at 2.32 Å, 4 Sn at 2.75 Å and 4 Pt at 3.09 Å", "Sn": "4 Ni at 2.57 Å and 5 Pt (1 at 2.67 and 4 at 2.75 Å)", "Si": "4 Ni at 2.29 Å and 5 Pt (1 at 2.32 and 4 at 2.65 Å)"}, "shortest_distances_of_other_pairs_Å": {"Sn–Sn": 3.65, "Si–Si": 3.65}, "lowest_mixture_of_other_formulas": [{"formula": "Ni3Si", "space_group": "Pm-3m", "share_of_atoms": 0.37, "formation_energy_eV_per_atom": -0.437, "structure_is_from": "the Materials Project"}, {"formula": "PtSn", "space_group": "P6_3/mmc", "share_of_atoms": 0.333, "formation_energy_eV_per_atom": -0.607, "structure_is_from": "the Materials Project"}, {"formula": "Pt2Si", "space_group": "I4/mmm", "share_of_atoms": 0.222, "formation_energy_eV_per_atom": -0.769, "structure_is_from": "the Materials Project"}, {"formula": "Ni3Pt", "space_group": "Pm-3m", "share_of_atoms": 0.074, "formation_energy_eV_per_atom": -0.09, "structure_is_from": "the Materials Project"}], "energy_above_that_mixture_meV_per_atom": 118}, "structure": {"cell": {"a": 3.647, "c": 6.473}, "sites": [["Ni", "2c", 0.5, 0, 0], ["Pt", "1a", 0, 0, 0.3092], ["Pt", "1b", 0.5, 0.5, 0.5718], ["Sn", "1a", 0, 0, 0.7212], ["Si", "1b", 0.5, 0.5, 0.2134]], "relaxed_in": "r²SCAN", "before_relaxation": {"source": "a calculated one from the Open Quantum Materials Database", "space_group": "P4mm", "cell": {"a": 3.674, "c": 6.531}, "sites": [["Ni", "2c", 0.5, 0, 0], ["Pt", "1a", 0, 0, 0.3094], ["Pt", "1b", 0.5, 0.5, 0.5727], ["Sn", "1a", 0, 0, 0.7208], ["Si", "1b", 0.5, 0.5, 0.2144]]}}, "notes_on_the_results": {"notes": ["The formation energy is relative to ferromagnetic fcc Ni, fcc Pt, grey Sn and diamond Si.", "No lower state came from starting with parallel spins.", "Its electrons could fill whole bands, but these overlap the next by at least 1.81 eV."]}, "run_times": {"relaxation_and_ground_state": ["The learned potential PET-OMat, first guess at the structure, which DFT may not use (6 atoms): 7 s on 4 vCPUs (AMD EPYC).", "Our DFT code, r²SCAN single point, 5 runs (6 atoms): from 8 s (100 k-points, spin-polarised) to 15 s (980 k-points) on 4 vCPUs, summing to 58 s.", "Our DFT code, r²SCAN relaxation (6 atoms, 400 k-points, 6 steps): 17 s on 4 vCPUs (Intel Xeon).", "Our DFT code, r²SCAN single point with band energies (6 atoms, 486 k-points, bands at 233 k-points): 23 s on 4 vCPUs (Intel Xeon).", "Our DFT code, r²SCAN single point with density of states (6 atoms, 216 k-points, 1,728-point k-mesh for the density of states): 12 s on 4 vCPUs (Intel Xeon).", "Our DFT code, r²SCAN+SOC single point with density of states (6 atoms, 216 k-points, 1,728-point k-mesh for the density of states): 10 s on 16 vCPUs (AMD EPYC).", "Together these used 10 vCPU-minutes."]}}